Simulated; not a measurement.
{"formula": "Na2AgSnCl8", "space_group": "P-1", "property": "relaxed structure and formation energy", "method": {"name": "r²SCAN+rVV10", "program": "dft"}, "notes": ["The values with spin–orbit coupling rest on a further run, with no atom moved and the spins started along c. All the others leave it out.", "The hull is built from a list of measured and predicted phases of these elements, in the same method. Most of those were relaxed by a learned potential and then loosely by DFT, which in a few left the potential's cell as it was.", "In our tests the cohesive energies of 22 transition metals missed by 0.4 eV per atom on average, and a compound carries its elements' errors in proportion.", "A label such as Cl1 counts that element's sites, in the structure's order.", "The formation energy is relative to bcc Na, fcc Ag, grey Sn and Cl₂ molecules.", "Our list of phases has no other structure of this formula, so none was compared.", "Its gap is called direct or indirect in the zone of the magnetic cell, which is twice as large as the crystal's primitive cell and folds its bands.", "Without a U, the gap in r²SCAN+rVV10 of a compound with moments on an open d shell can be several times too narrow.", "r²SCAN+rVV10 can choose the wrong magnetic order, or give one to a crystal that really has none."], "caution": "Some of these results are doubtful; see the notes after them.", "structure": {"cell": {"a": 6.414, "b": 6.897, "c": 7.782, "alpha": 71.89, "beta": 69.83, "gamma": 72.33}, "sites": [["Na", "2i", 0.44, 0.3811, 0.2868], ["Ag", "1a", 0, 0, 0], ["Sn", "1b", 0, 0, 0.5], ["Cl", "2i", 0.2352, 0.0884, 0.6498], ["Cl", "2i", 0.2154, 0.6388, 0.5481], ["Cl", "2i", 0.2713, 0.0876, 0.1966], ["Cl", "2i", 0.2123, 0.6467, 0.032]], "relaxed_in": "r²SCAN+rVV10", "before_relaxation": {"source": "a calculated one from the Alexandria database", "space_group": "P-1", "cell": {"a": 6.9, "b": 7.013, "c": 8.192, "alpha": 79.08, "beta": 78.41, "gamma": 70.63}, "sites": [["Na", "2i", 0.4238, 0.4069, 0.2759], ["Ag", "1a", 0, 0, 0], ["Sn", "1b", 0, 0, 0.5], ["Cl", "2i", 0.1605, 0.1107, 0.7017], ["Cl", "2i", 0.2453, 0.6509, 0.5395], ["Cl", "2i", 0.2456, 0.1007, 0.268], ["Cl", "2i", 0.2895, 0.6847, 0.007]]}}, "values": {"formation_energy_eV_per_atom": -1.344, "energy_above_hull_meV_per_atom": 47, "cohesive_energy_eV_per_atom": 2.96, "band_gap_eV": 0.64, "gap_is_direct": false, "least_direct_gap_eV": 0.68, "density_g_per_cm3": 3.08, "volume_Å3_per_atom": 24.97, "magnetic_order": "antiferromagnetic", "kind_of_order_is_decided_in_this_method": true, "net_moment_μB_per_formula_unit": 0.0, "formation_energy_with_spin_orbit_eV_per_atom": -1.343, "band_gap_with_spin_orbit_eV": 0.64, "dimensions_of_bonding": 3, "is_polar": false, "nearest_neighbours_Å": {"Ag–Cl": 2.39, "Sn–Cl": 2.43, "Na–Cl": 2.72}, "neighbours": {"Na": "7 Cl at 2.72 to 3.27 Å", "Ag": "6 Cl (2 at 2.39, 2 at 2.60 and 2 at 2.96 Å) [AgCl₆ octahedron, uneven bonds, angles 78 to 102°]", "Sn": "6 Cl (2 at 2.43, 2 at 2.44 and 2 at 2.49 Å) [SnCl₆ octahedron]", "Cl1": "1 Sn at 2.49 Å, 1 Ag at 2.60 Å (Sn–Cl–Ag 100°) and 2 Na at 3.05 and 3.27 Å", "Cl2": "1 Sn at 2.44 Å and 2 Na at 2.84 and 2.87 Å", "Cl3": "1 Sn at 2.43 Å, 1 Na at 2.92 Å and 1 Ag at 2.96 Å", "Cl4": "1 Ag at 2.39 Å and 2 Na at 2.72 and 2.74 Å"}, "shortest_distances_of_other_pairs_Å": {"Ag–Sn": 3.89}, "lowest_mixture_of_other_formulas": [{"formula": "Na2SnCl6", "space_group": "P2_1/c", "share_of_atoms": 0.75, "formation_energy_eV_per_atom": -1.663, "structure_is_by_analogy": true}, {"formula": "Ag3Cl5", "space_group": "C2/m", "share_of_atoms": 0.222, "formation_energy_eV_per_atom": -0.621, "structure_is_by_analogy": true}, {"formula": "Cl2", "space_group": "Cmce", "share_of_atoms": 0.028, "formation_energy_eV_per_atom": -0.207, "structure_is_from": "the Materials Project"}], "energy_above_that_mixture_meV_per_atom": 47}, "notes_on_the_results": {"notes": ["DFT reaches this structure both by itself and after a learned potential has taken the relaxation's first steps. No distortion of lower symmetry was looked for, except any that an order of spins or orbitals brings, so the crystal may be unstable against one.", "The crystal's relaxation moved far from the starting structure.", "Through its 7 Cl, Na shares edges with 3 Na, 1 Ag and 2 Sn, and corners with 3 Ag and 1 Sn. Through its 6 Cl, Ag shares edges with 2 Na and 2 Sn, and corners with 6 Na. Through its 6 Cl, Sn shares edges with 4 Na and 2 Ag, and corners with 2 Na."], "on_the_method": {"known_error": "On compounds with a large volume per atom in our tests, it missed measured formation enthalpies by 0.06 eV per atom and volumes by 1.7% on average. Its competing phases and elements may have used any of our builds. Put on one zero, their energies agreed within 0.13 meV per atom in nine of ten, but about one magnetic run in fifty ended in another state."}}, "run_times": {"relaxation_and_ground_state": ["The learned potential PET-MAD, first guess at the structure, which DFT may not use (12 atoms): 27 s on 4 vCPUs (AMD EPYC).", "r²SCAN+rVV10 single point, 26 runs: from 5 s (12 atoms, 60 k-points, spin-polarised, light settings) to 45 s (12 atoms, 192 k-points, spin-polarised) on 16 vCPUs, summing to 7.0 min.", "r²SCAN+rVV10 relaxation, 3 runs (12 atoms, spin-polarised): from 25 s (36 k-points, 8 steps) to 37 s (60 k-points, 7 steps) on 16 vCPUs (Intel Xeon), summing to 95 s.", "r²SCAN+rVV10 single point with band energies, 3 runs (24 atoms, spin-polarised): from 21 s (24 k-points, bands at 15 k-points) to 1.9 min (72 k-points, bands at 98 k-points) on 16 vCPUs (Intel Xeon), summing to 3.9 min.", "r²SCAN+rVV10+SOC single point with band energies (24 atoms, 24 k-points, bands at 15 k-points): 1.9 min on 16 vCPUs (Intel Xeon).", "Together these used 3.9 vCPU-hours."]}}